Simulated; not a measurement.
{"formula": "CsNa2P", "space_group": "Pmmn", "property": "effective masses", "method": {"name": "r²SCAN+rVV10 without spin–orbit coupling or phonons, as the bare bands' conductivity masses, averaged over each edge's carriers at 300 K", "program": "The DFT code and BoltzTraP2 26.3.1", "known_error": "In our tests against HSE06 with spin–orbit coupling, r²SCAN's mean masses were 8% off for the electrons of 12 semiconductors and 13% off for the holes of nine, which were mostly too light."}, "notes": ["A carrier's mass is the harmonic mean over directions.", "The distance to the next band is the least at one k-point, among the states within 0.1 eV of the edge.", "Coordinates of k are in the reciprocal axes of the conventional cell."], "caution": "The crystal's structure or ground state is in some doubt; see the notes after the results.", "values": {"electron_mass_mₑ": 0.19, "electron_masses_by_direction_mₑ": {"along c": 0.16, "along a": 0.19, "along b": 0.22}, "electron_density_of_states_mass_mₑ": 0.18, "effective_density_of_conduction_states_at_300_K_per_cm3": 1.9e+18, "conduction_bottom_at": "Γ", "distance_to_the_next_conduction_band_eV": 0.55, "hole_mass_mₑ": 1.4, "hole_masses_by_direction_mₑ": {"along a": 0.58, "along b": 2.8, "along c": 7.8}, "hole_density_of_states_mass_mₑ": 2.3, "effective_density_of_valence_states_at_300_K_per_cm3": 8.7e+19, "valence_top_at": "zone-boundary point k = (0, 0, 0.5)", "distance_to_the_next_valence_band_eV": 0.04}, "structure": {"origin_choice": 2, "cell": {"a": 4.947, "b": 6.923, "c": 7.295}, "sites": [["Cs", "2a", 0.25, 0.25, 0.0732], ["Na", "4e", 0.25, 0.0366, 0.6045], ["P", "2b", 0.25, 0.75, 0.3142]], "relaxed_in": "r²SCAN+rVV10", "starting_structure": "a calculated one from the Alexandria database"}, "ground_state": {"method": "r²SCAN+rVV10", "program": "dft", "energy_above_hull_meV_per_atom": 4, "magnetic_order": "none"}, "notes_on_the_results": {"notes": ["The remaining notes are on the crystal's structure and ground state.", "At its size, the gap in r²SCAN+rVV10 is typically 20 to 40% too narrow, by our tests, and can be under half the real one."]}, "run_times": {"this_property": ["r²SCAN+rVV10 single point with band energies (8 atoms, 90 k-points, bands at 48 k-points): 11 s on 4 vCPUs (AMD EPYC).", "r²SCAN+rVV10 single point with band energies, 5 runs (8 atoms, 90 k-points): from 5 s (bands at 122 k-points) to 9 s (bands at 243 k-points) on 16 vCPUs, summing to 33 s.", "BoltzTraP2, band interpolation and Boltzmann transport (8 atoms, 5 bands, 639 irreducible k-points): 16 s on 4 vCPUs (AMD EPYC).", "Together these used 11 vCPU-minutes."]}}